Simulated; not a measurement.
{"formula": "WCrNi14", "space_group": "P4/mmm", "property": "electric field gradients and quadrupole couplings", "method": {"name": "r²SCAN", "program": "our DFT code", "known_error": "In our tests on 74 crystals, none a known magnet or with a U, 83 quadrupole couplings lay typically 10% from the measured ones, but small ones can be far off, and in four salts with nearly degenerate d orbitals Fe's Mössbauer splittings were mostly 1.6 to 3 times too large."}, "notes": ["The gradients are for atoms at rest. Vzz is the tensor's principal value of largest size. A coupling is the size of eQVzz/h, for the isotope's tabulated quadrupole moment Q (Stone, IAEA, INDC(NDS)-0833, 2021). A site's number counts its element's sites in the structure's order.", "Spin–orbit coupling is left out, which can move the gradients at and beside W. In our tests it moved some heavy elements' by next to nothing, and Bi's in Bi₂Se₃ by over half.", "We haven't compared a gradient at W with measurement, so the known error doesn't cover it.", "The gradients are those of the magnetic state, whose order, uneven filling of the orbitals or slight distortion can give a site a gradient or an asymmetry that the structure's symmetry forbids. Where it makes a site's atoms differ, the largest is given. An NQR line leaves out the hyperfine field of that order, which would split it.", "The remaining notes are on the crystal's structure and ground state.", "r²SCAN puts the magnetic metals Cr, Fe and Co too low in energy beside many of their compounds, so one that has been made can seem unstable, most of all where that element is among its competing phases.", "r²SCAN can give a metal moments that are too large, or that the real one lacks, and can choose the wrong order."], "caution": "Some of these results are doubtful; see the notes after them.", "structure": {"cell": {"a": 4.991, "c": 7.014}, "sites": [["W", "1a", 0, 0, 0], ["Cr", "1c", 0.5, 0.5, 0], ["Ni", "1b", 0, 0, 0.5], ["Ni", "1d", 0.5, 0.5, 0.5], ["Ni", "2e", 0, 0.5, 0.5], ["Ni", "2f", 0, 0.5, 0], ["Ni", "8r", 0.25, 0.25, 0.2543]], "relaxed_in": "r²SCAN", "starting_structure": "a calculated one from the Alexandria database"}, "values": {"sites": {"W": {"Vzz_1e21_V_per_m2": -1.32, "asymmetry": 0.0}, "Cr": {"Vzz_1e21_V_per_m2": 0.04, "asymmetry": 0.0, "Vzz_axis": "along c", "isotope": "53Cr", "quadrupole_coupling_size_MHz": 0.151, "highest_NQR_line_MHz": 0.076}, "Ni1": {"Vzz_1e21_V_per_m2": -0.76, "asymmetry": 0.0, "isotope": "61Ni", "quadrupole_coupling_size_MHz": 2.98, "highest_NQR_line_MHz": 1.49}, "Ni2": {"Vzz_1e21_V_per_m2": -4.04, "asymmetry": 0.0, "isotope": "61Ni", "quadrupole_coupling_size_MHz": 15.8, "highest_NQR_line_MHz": 7.92}, "Ni3": {"Vzz_1e21_V_per_m2": -1.31, "asymmetry": 0.83, "isotope": "61Ni", "quadrupole_coupling_size_MHz": 5.13, "highest_NQR_line_MHz": 2.84}, "Ni4": {"Vzz_1e21_V_per_m2": -3.11, "asymmetry": 0.93, "isotope": "61Ni", "quadrupole_coupling_size_MHz": 12.2, "highest_NQR_line_MHz": 6.91}, "Ni5": {"Vzz_1e21_V_per_m2": 0.94, "asymmetry": 0.18, "isotope": "61Ni", "quadrupole_coupling_size_MHz": 3.69, "highest_NQR_line_MHz": 1.85}}}, "ground_state": {"method": "r²SCAN", "program": "our DFT code", "energy_above_hull_meV_per_atom": 36, "magnetic_order": "ferrimagnetic", "kind_of_order_is_decided_in_this_method": false}, "notes_on_the_results": {"notes": ["At Cr, a coarser mesh of k-points changes the gradient by 66%.", "By Löwdin's projections, Cr's d orbitals hold 5.08 electrons, and dxy + dx²−y² − (dxz + dyz)/2 − dz² is 0.00, with z along the axis of Vzz. These counts move charge from anions to cations, so they compare only between sites with like neighbours, and to about 0.03 electron. A positive imbalance makes Vzz more positive, but uneven p orbitals, which aren't counted, often outweigh it.", "The gradient at Ni1, Ni2, Ni3, Ni4 and Ni5 is less sure than the known error says. In our repeats of gradients over 0.3 × 10²¹ V/m² that passed our other checks, our DFT code's and VASP's sizes differed by over a quarter at 17 of 48 sites of Ni and 12 of 44 of Ir, against 4% of all others.", "At W, Ni1, Ni2, Ni3, Ni4 and Ni5, a coarser mesh of k-points may change the gradient by up to a quarter, or by 0.04 × 10²¹ V/m² where it is small.", "Where the asymmetry is near 1, Vzz's sign and axis say little.", "The remaining notes are on the crystal's structure and ground state.", "The magnetic order is undecided, since the lowest states are too close to rank with confidence."]}, "run_times": {"this_property": ["Our DFT code, r²SCAN single point with electric field gradients, 2 runs (16 atoms, spin-polarised): 41 s (490 k-points) and 85 s (1,134 k-points) on 16 vCPUs (AMD EPYC).", "Our DFT code, r²SCAN single point (16 atoms, 1,210 k-points, spin-polarised): 4.2 min on 16 vCPUs (Intel Xeon).", "Together these used 1.7 vCPU-hours."]}}